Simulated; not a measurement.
{"formula": "BaAu3In3", "space_group": "Pmmn", "property": "plasma frequency and Fermi velocity", "method": {"name": "r²SCAN", "program": "The DFT code and BoltzTraP2 26.3.1", "known_error": "In our tests on 28 metals, its plasma frequencies missed the measured ones by 13% in the median and were mostly too high, most of all in the magnets Fe and FeSn, at 1.7 and 2.6 times the measured."}, "notes": ["BoltzTraP2 interpolated the bands from 1864 irreducible k-points. The sums over the Fermi surface are at 300 K, without spin–orbit coupling. The plasma frequency is Drude's, unscreened. All electrons are taken to have one mean free path λ, which isn't calculated. Correlations that make electrons heavier are left out."], "structure": {"origin_choice": 2, "cell": {"a": 4.652, "b": 7.889, "c": 9.254}, "sites": [["Ba", "2a", 0.25, 0.25, 0.2309], ["Au", "2b", 0.25, 0.75, 0.4473], ["Au", "4e", 0.25, 0.025, 0.9107], ["In", "2b", 0.25, 0.75, 0.1307], ["In", "4e", 0.25, 0.0551, 0.6131]], "relaxed_in": "r²SCAN", "starting_structure": "a calculated one, made by putting other elements into a structure from the Materials Project or the Crystallography Open Database and relaxing it with the learned potential PET-OMat"}, "values": {"plasma_frequency_eV": 4.34, "rms_fermi_velocity_1e5_m_per_s": 6.81, "resistivity_times_mean_free_path_1e-16_ohm_m2": 19.2, "lowest_plasma_frequency_eV": 3.77, "highest_plasma_frequency_eV": 4.97, "resistivity_times_mean_free_path_along_best_axis_1e-16_ohm_m2": 14.4, "resistivity_times_mean_free_path_along_worst_axis_1e-16_ohm_m2": 27.8}, "ground_state": {"method": "r²SCAN", "program": "dft", "energy_above_hull_meV_per_atom": 0, "magnetic_order": "none"}, "notes_on_the_results": {"notes": ["The plasma frequency is 4.97 eV along a, 4.21 along b and 3.77 along c, with a root mean square of 4.34. On their own k-mesh, these sums have 0.38 states per eV and atom at the Fermi level.", "The resistivity times λ is 14.4 × 10⁻¹⁶ Ω m² along a, 19.5 along b and 27.8 along c, with a harmonic mean of 19.2."]}, "run_times": {"this_property": ["r²SCAN single point with band energies, 10 runs (14 atoms, 144 k-points): from 21 s (bands at 52 k-points) to 96 s (bands at 932 k-points) on 16 vCPUs (Intel Xeon), summing to 8.8 min.", "BoltzTraP2, band interpolation and Boltzmann transport, 5 runs (14 atoms): from 4 s (8 bands, 112 irreducible k-points) to 21 s (9 bands, 1,864 irreducible k-points) on 4 vCPUs (AMD EPYC), summing to 42 s.", "Together these used 2.4 vCPU-hours."]}}